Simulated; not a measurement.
{"formula": "Mg2Al2S5", "space_group": "P-3m1", "property": "refractive index and optical absorption", "method": {"name": "r²SCAN+rVV10 by independent particles, moved to HSE06's gap, without excitons, local fields, phonons or spin–orbit coupling", "program": "dft", "known_error": "In our tests on 54 crystals with direct gaps over 1.2 eV, it missed the refractive index measured below the gap by 3% on average, while Abbe numbers were about a quarter too high, and absorption near the edge was often only half the measured."}, "notes": ["Local fields would lower the index and the absorption most for light polarised perpendicular to its layers. In our tests on four layered semiconductors, that index less the one within the layers was 0.2 to 0.6 too high, so a large birefringence may be half the real one, and a small one many times too small or of the wrong sign.", "The onsets share the error of HSE06's gap. In our tests on 150 semiconductors to which it gave 1 to 4 eV, HSE06 missed the measured gap by 0.3 eV on average, and was up to about 1 eV too narrow in ionic ones.", "The remaining notes are on the crystal's structure and ground state.", "The gap in r²SCAN+rVV10 is typically 20 to 30% too narrow, by our tests."], "structure": {"cell": {"a": 3.683, "c": 15.205}, "sites": [["Mg", "2d", "1/3", "2/3", 0.0992], ["Al", "2d", "1/3", "2/3", 0.6692], ["S", "1a", 0, 0, 0], ["S", "2d", "1/3", "2/3", 0.3934], ["S", "2d", "1/3", "2/3", 0.811]], "relaxed_in": "r²SCAN+rVV10", "starting_structure": "a calculated one, made by putting other elements into a structure from the Materials Project or the Crystallography Open Database and relaxing it with the learned potential PET-OMat"}, "values": {"refractive_index_at_long_wavelengths": 2.19, "electronic_permittivity": 4.81, "refractive_index_at_589_nm": 2.27, "refractive_index_at_589_nm_by_polarisation": {"across c": 2.24, "along c": 2.31}, "birefringence_at_long_wavelengths": 0.052, "birefringence_at_589_nm": 0.066, "abbe_number": 23, "onset_of_direct_absorption_at_1_per_μm_eV": 3.92, "onset_above_band_gap_eV": 0.98, "onset_of_direct_absorption_at_10_per_μm_eV": 4.99, "direct_absorption_at_589_nm_per_μm": 0, "efficiency_of_an_ideal_solar_cell_0.5_μm_thick_by_direct_absorption_percent": 0.7}, "ground_state": {"method": "r²SCAN+rVV10", "program": "dft", "energy_above_hull_meV_per_atom": 29, "magnetic_order": "none"}, "notes_on_the_results": {"notes": ["Every transition is moved up by 0.41 eV, which makes the least direct gap 3.20 eV, as in HSE06. The band gap in HSE06 is 2.93 eV, and without phonons nothing is absorbed between the two.", "The transition across r²SCAN+rVV10's least direct gap, at Γ, is weak: its Kane energy 2|p|²/m is 0.65 eV, as a mean over polarisations (0.98 across c and 0.00 along c). That is summed over the 2 transitions within about 0.03 eV of the lowest. The first transition at that point whose mean Kane energy is 1 eV or more lies 0.89 eV higher.", "Direct absorption that is under 1 per μm, but can still matter in a thick piece, begins at the least direct gap of 3.20 eV.", "The polarisations' onsets lie close together: their spread, from where one reaches 1 per μm to where all do, is 0.07 eV.", "Up to 10 eV, the mean ε₂, smoothed, has a peak of 13 at 6.9 eV.", "Sunlight (AM1.5G) offers 2.2 mA/cm² above the band gap of 2.93 eV, of which a film 500 nm thick on a mirror, with no reflection at its front, absorbs 0.3 by direct transitions. With only the radiative loss of a perfect absorber with that gap, a film's efficiency would be 0.7%."]}, "run_times": {"this_property": ["HSE06 single point with band energies (9 atoms, 72 k-points, bands at 1 k-point): 12 s on 16 vCPUs (AMD EPYC).", "r²SCAN+rVV10 single point with independent-particle optics, 2 runs (9 atoms, 144 k-points): 13 s (1 k-point for the optics, 17 empty bands) and 1.7 min (35 empty bands) on 4 vCPUs (AMD EPYC).", "Together these used 11 vCPU-minutes."]}}